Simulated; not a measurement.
{"formula": "SrAg2F4", "space_group": "C2/m", "property": "relaxed structure and formation energy", "method": {"name": "r²SCAN", "program": "dft", "known_error": "On oxides and halides in our tests, it missed measured formation enthalpies by 0.07 eV per atom and volumes by 1% on average. Its competing phases and elements may have used any of our builds. Put on one zero, their energies agreed within 0.13 meV per atom in nine of ten, but about one magnetic run in fifty ended in another state."}, "notes": ["DFT took every step of the relaxation. No distortion of lower symmetry was looked for, except any that an order of spins or orbitals brings, so the crystal may be unstable against one.", "The hull is built from a list of measured and predicted phases of these elements, in the same method. Most of those were relaxed by a learned potential and then loosely by DFT, which in a few left the potential's cell as it was.", "In our tests the cohesive energies of 22 transition metals missed by 0.4 eV per atom on average, and a compound carries its elements' errors in proportion.", "A label such as F1 counts that element's sites, in the structure's order.", "The formation energy is relative to fcc Ag, fcc Sr (ferromagnetic in r²SCAN, unlike the real metal; the moments lower that metal by about 8 meV per Sr atom) and F₂ molecules.", "Our list of phases has no other structure of this formula, so none was compared.", "r²SCAN puts Cu's and Ag's filled d levels too high, so such a compound's gap is typically 1 to 2 eV too narrow, and can close."], "caution": "Some of these results are doubtful; see the notes after them.", "values": {"formation_energy_eV_per_atom": -2.354, "energy_above_hull_meV_per_atom": 126, "cohesive_energy_eV_per_atom": 3.93, "band_gap_eV": 1.71, "gap_is_direct": false, "least_direct_gap_eV": 2.02, "density_g_per_cm3": 4.98, "volume_Å3_per_atom": 18.07, "magnetic_order": "none", "dimensions_of_bonding": 3, "is_polar": false, "nearest_neighbours_Å": {"Ag–F": 2.23, "Sr–F": 2.42}, "neighbours": {"Ag": "4 F (1 at 2.23, 2 at 2.36 and 1 at 2.40 Å) and 1 Ag at 2.77 Å [AgF₄, with angles of 87, 107, 109 and 125°]", "Sr": "6 F at 2.42 Å [SrF₆ octahedron, angles 75 to 105°]", "F1": "3 Ag (2 at 2.36 and 1 at 2.40 Å) and 1 Sr at 2.42 Å", "F2": "1 Ag at 2.23 Å and 2 Sr at 2.42 Å"}, "shortest_distances_of_other_pairs_Å": {"Sr–Sr": 3.83, "Ag–Sr": 3.95}, "lowest_mixture_of_other_formulas": [{"formula": "AgF", "space_group": "P6_3/mmc", "share_of_atoms": 0.571, "formation_energy_eV_per_atom": -1.159, "structure_is_from": "our own calculations"}, {"formula": "SrF2", "space_group": "Fm-3m", "share_of_atoms": 0.429, "formation_energy_eV_per_atom": -4.24, "structure_is_from": "the Materials Project"}], "energy_above_that_mixture_meV_per_atom": 126, "lower_form_from_a_second_start": {"space_group": "P-3m1", "cell": {"a": 3.973, "c": 8.13}, "sites": [["Ag", "2d", "1/3", "2/3", 0.3961], ["Sr", "1a", 0, 0, 0], ["F", "2c", 0, 0, 0.3226], ["F", "2d", "1/3", "2/3", 0.1042]]}}, "structure": {"cell": {"a": 10.454, "b": 3.83, "c": 6.611, "beta": 107.09}, "sites": [["Ag", "4i", 0.362, 0, 0.4155], ["Sr", "2a", 0, 0, 0], ["F", "4i", 0.1254, 0, 0.3717], ["F", "4i", 0.3874, 0, 0.0918]], "relaxed_in": "r²SCAN", "before_relaxation": {"source": "a calculated one from the Alexandria database", "space_group": "C2/m", "cell": {"a": 11.17, "b": 3.878, "c": 6.66, "beta": 107.5}, "sites": [["Ag", "4i", 0.3655, 0, 0.4267], ["Sr", "2a", 0, 0, 0], ["F", "4i", 0.1372, 0, 0.3629], ["F", "4i", 0.4018, 0, 0.1099]]}}, "notes_on_the_results": {"notes": ["Through its 4 F, Ag shares edges with 2 Ag, and corners with 2 Ag (Ag–F–Ag 109°) and 5 Sr. Through its 6 F, Sr shares edges with 2 Sr, and corners with 10 Ag.", "Started from a learned potential's guess instead, DFT relaxes the crystal into another form, with space group P-3m1 and 15.88 Å³ per atom, which is 49 meV per atom lower, and which the energy above the hull doesn't count.", "Neighbours in that form: Ag has 4 F at 2.37 Å and 3 Ag at 2.85 Å [AgF₄, all to one side, with angles of 75 and 114°]. Sr has 8 F (6 at 2.45 and 2 at 2.62 Å) [SrF₈ cube]. F1 has 3 Ag at 2.37 Å and 1 Sr at 2.62 Å. F2 has 1 Ag at 2.37 Å and 3 Sr at 2.45 Å. The shortest Ag–Sr distance is 3.95 Å and Sr–Sr 3.97 Å.", "The other values and the later notes are of the crystal, and not of that form.", "The AgF in the mixture lies 20 meV per atom below a measured form, which is in space group Fm-3m (COD 9008598).", "No moments survive from a start with parallel spins.", "The band gap is indirect, from a point near k = (0, 0.51, 0) to Γ. The least direct gap lies at Γ. Here k is in the reciprocal axes of the conventional cell."]}, "run_times": {"relaxation_and_ground_state": ["The learned potential PET-MAD, first guess at the structure, which DFT may not use (7 atoms): 18 s on 4 vCPUs (AMD EPYC).", "r²SCAN single point, 7 runs (7 atoms): from 6 s (120 k-points, light settings) to 12 s (384 k-points) on 4 vCPUs (AMD EPYC), summing to 60 s.", "r²SCAN relaxation, 3 runs (7 atoms): from 8 s (45 k-points, 4 steps) to 18 s (160 k-points, 7 steps) on 4 vCPUs (AMD EPYC), summing to 39 s.", "r²SCAN relaxation (7 atoms, 360 k-points, 2 steps): 7 s on 16 vCPUs (AMD EPYC).", "r²SCAN single point with band energies, 2 runs (7 atoms, 72 k-points): 7 s (bands at 13 k-points) and 16 s (bands at 154 k-points) on 4 vCPUs (AMD EPYC).", "Together these used 11 vCPU-minutes."]}}